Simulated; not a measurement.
{"formula": "ErFeO3", "space_group": "Pnma", "property": "the electronic and static permittivities, Born charges and optical vibrations at Γ", "method": {"name": "the dielectric response, starting from the crystal as relaxed in r²SCAN+rVV10", "program": "our DFT code", "run_in": "r²SCAN+rVV10, with HSE06's ε∞", "as_run": ["Our DFT code calculated the vibrations at Γ and the Born charges in r²SCAN+rVV10, from the forces and the Berry phases with atoms moved, for the relaxed crystal, in its magnetic order. Perturbation theory here doesn't take that functional with spin, so the electronic permittivity is HSE06's, on the same structure. In our tests HSE06's electronic permittivity was 5% below the measured one in MnO, and 7 to 25% below PBEsol+U's in four oxides."], "by_quantity": ["birefringence: HSE06, on the structure from r²SCAN+rVV10, of the electrons alone, at long wavelengths; in size", "electronic permittivity: HSE06, on the structure from r²SCAN+rVV10", "refractive index: HSE06, on the structure from r²SCAN+rVV10, of the electrons alone, at long wavelengths"], "in_general": "Perturbation theory gives the electronic permittivity and, except in most magnets, the Born charges. Where it can't take the ground state's functional, another stands in. Harmonic vibrations give the ions' part. Against measurements, r²SCAN's electronic permittivity was typically 5% off (HSE06's 2%), at worst 31% high or 66% low, and the top frequency 3%. Across 120 crystals, r²SCAN's static permittivity was typically 4% off below 20, and 21% above. Our DFT code gives the electrons' response and force constants. A repeat uses VASP. Our own scripts take slopes where runs give only forces or Berry phases, impose symmetry and sum rules, find the modes, and apply Gonze and Lee's formulas.", "caveats": ["Our PAW files hold the 4f electrons of Er in the core, as those of a trivalent ion, so its 4f moments and levels are left out unless a method treats that shell by name."]}, "notes": ["Our DFT code calculated the vibrations at Γ and the Born charges in r²SCAN+rVV10, from the forces and the Berry phases with atoms moved, for the relaxed crystal, in its magnetic order. Perturbation theory here doesn't take that functional with spin, so the electronic permittivity is HSE06's, on the same structure. In our tests HSE06's electronic permittivity was 5% below the measured one in MnO, and 7 to 25% below PBEsol+U's in four oxides."], "values": {"electronic_permittivity": "4.96 (in HSE06, on the structure from r²SCAN+rVV10)", "static_permittivity": 26.8, "refractive_index": "2.227 (in HSE06, on the structure from r²SCAN+rVV10)", "birefringence": "0.058 (in HSE06, on the structure from r²SCAN+rVV10)", "lowest_optical_vibration_at_Γ_in_cm⁻¹": "75 (in r²SCAN+rVV10)", "highest_vibration_at_Γ_without_the_longitudinal_shift_in_cm⁻¹": "638 (in r²SCAN+rVV10)", "highest_vibration_at_Γ_with_the_longitudinal_shift_in_cm⁻¹": 700}, "structure": {"cell": {"a": 5.565, "b": 7.525, "c": 5.194}, "sites": [["Er", "4c", 0.0738, 0.25, 0.4787], ["Fe", "4a", 0, 0, 0], ["O", "4c", 0.4574, 0.25, 0.6179], ["O", "8d", 0.1933, 0.5598, 0.6894]], "relaxed_in": "r²SCAN+rVV10", "starting_structure": "a measured one from the Crystallography Open Database"}, "notes_on_the_results": {"notes": ["Electronic permittivity ε∞, with the ions held: 5.09 along a, 4.84 along b and 4.95 along c, with a mean of 4.96. Well below the gap and above the vibrations, the mean gives a refractive index of 2.227, and the birefringence is 0.058.", "Born charges in e, as means over directions: Er +3.82, Fe +4.30, O1 −2.72 (principal values −3.37, −2.81 and −1.97), O2 −2.70 (principal values −3.54, −2.40 and −2.17).", "Static permittivity, with the ions free and the cell held: 25.5 along a, 28.3 along b and 26.4 along c, with a mean of 26.8. Of the 21.8 that the ions add to the mean, 3.40 comes from the vibration at 243 cm⁻¹ (kinetic energy 65% Fe and 32% O), 3.15 from that at 238 cm⁻¹ (58% O and 37% Fe) and 2.97 from that at 318 cm⁻¹ (53% Fe and 45% O). The lowest vibration that adds 0.1 or more is at 155 cm⁻¹ (43% O, 31% Er and 26% Fe), and adds 2.67. The polar vibrations' mean frequency, weighted by what each adds and taken over inverse squares, is 228 cm⁻¹.", "Optical vibrations at Γ, without the longitudinal shift, run from 75 to 638 cm⁻¹, and number 57. The lowest one's kinetic energy is 79% Er and 13% O, and the highest one's 100% O. With the field that a long polar wave brings, the highest frequency in any direction is 700 cm⁻¹, and that vibration's kinetic energy is 81% O and 15% Fe.", "For comparison, the crystal was relaxed again and calculated wholly in PBEsol, with a U of 3.5 eV on Fe, without dispersion forces. Its volume there is 0.7% larger. That gives a mean electronic permittivity of 6.38 and a static one of 26.7, with the lowest vibration at 70 cm⁻¹."]}, "run_times": {"this_calculation": ["Our DFT code, r²SCAN+rVV10 finite-difference Γ-point phonons with their ground state (20 atoms, 72 k-points, spin-polarised): 26 min on 16 vCPUs (Intel Xeon).", "Our DFT code, r²SCAN+rVV10 single point with Berry-phase polarisation, 18 runs (20 atoms, 144 k-points, spin-polarised): 74 s to 3.1 min each on 16 vCPUs, summing to 39 min.", "Our DFT code, HSE06 single point (20 atoms, 24 k-points, spin-polarised): 3.3 min on 16 vCPUs (Intel Xeon).", "Our DFT code, HSE06 DFPT permittivity and Born charges with their ground state (20 atoms, 24 k-points, spin-polarised): 7.7 min on 32 vCPUs (Intel Xeon).", "Our DFT code, PBEsol+U single point (20 atoms, 54 k-points, spin-polarised): 20 s on 4 vCPUs (AMD EPYC).", "Our DFT code, PBEsol+U single point (20 atoms, 200 k-points, spin-polarised): 14 s on 16 vCPUs (AMD EPYC).", "Our DFT code, PBEsol+U relaxation (20 atoms, 54 k-points, spin-polarised, 7 steps): 36 s on 16 vCPUs (AMD EPYC).", "Our DFT code, PBEsol+U single point with band energies, 2 runs (20 atoms, 200 k-points, spin-polarised): 20 s (bands at 101 k-points) and 21 s (bands at 10 k-points) on 16 vCPUs (AMD EPYC).", "Our DFT code, PBEsol+U DFPT Γ-point phonons, permittivity and Born charges with their ground state (20 atoms, 72 k-points, 288-point k-mesh for the field's response in a reduced basis, spin-polarised): 11 min on 16 vCPUs (AMD EPYC).", "Together these used 26 vCPU-hours."]}}